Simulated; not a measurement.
{"formula": "Nb2Co2AlSb", "space_group": "I-42d", "property": "infrared spectrum", "method": {"name": "r²SCAN, from the harmonic vibrations at Γ and the Born charges", "program": "dft", "known_error": "In our tests of r²SCAN on 200 measured infrared and Raman lines of 41 crystals, half of the frequencies were within 1.6% and nine in ten within 7%, soft ones worst, but no intensity was compared with a measurement."}, "notes": ["By symmetry, the optical modes are 2A1 + 4B1, seen in Raman spectra alone; 4B2 + 10E, seen in both Raman and infrared spectra; and 3A2, seen in neither.", "Only a few kinds of bond are examined in naming a mode's motion, so it may also stretch others.", "The lines are at their harmonic, transverse frequencies. Stability away from Γ wasn't calculated. Intensities are areas, averaged over directions and for a mole of the formula as it's written. A relative one has the largest as 100, and is null where symmetry forbids the line. Brackets give the direction of the field that is absorbed. Only the main shares of the kinetic energy are given.", "The values leave out spin–orbit coupling.", "The remaining notes are on the crystal's structure and ground state.", "r²SCAN puts the magnetic metals Cr, Fe and Co too low in energy beside many of their compounds, so one that has been made can seem unstable, most of all where that element is among its competing phases.", "In an intermetallic compound, boride, carbide or silicide of a transition metal, the gap in r²SCAN can be too wide as well as too narrow."], "values": {"infrared_active_lines": 14, "strongest_line_cm-1": 259, "its_intensity_km_per_mol": 1806, "total_intensity_km_per_mol": 4983, "highest_polar_longitudinal_frequency_cm-1": 350, "lines": [{"frequency_cm-1": 113, "symmetry": "B1", "relative_intensity": null, "raman_active": true, "kinetic_energy": "Sb 52%, Nb 42%"}, {"frequency_cm-1": 113, "symmetry": "E (⊥ c)", "relative_intensity": 0, "raman_active": true, "kinetic_energy": "Sb 58%, Nb 35%"}, {"frequency_cm-1": 125, "symmetry": "E (⊥ c)", "relative_intensity": 0, "raman_active": true, "kinetic_energy": "Nb 56%, Sb 32%"}, {"frequency_cm-1": 148, "symmetry": "E (⊥ c)", "relative_intensity": 0, "raman_active": true, "kinetic_energy": "Nb 76%, Al 17%"}, {"frequency_cm-1": 178, "symmetry": "B2 (∥ c)", "relative_intensity": 0, "raman_active": true, "kinetic_energy": "Sb 65%, Nb 21%"}, {"frequency_cm-1": 198, "symmetry": "A2", "relative_intensity": null, "raman_active": false, "kinetic_energy": "Nb 93%"}, {"frequency_cm-1": 202, "symmetry": "A1", "relative_intensity": null, "raman_active": true, "kinetic_energy": "Nb 96%"}, {"frequency_cm-1": 204, "symmetry": "E (⊥ c)", "relative_intensity": 4, "raman_active": true, "kinetic_energy": "Co 78%, Nb 18%"}, {"frequency_cm-1": 206, "symmetry": "B1", "relative_intensity": null, "raman_active": true, "kinetic_energy": "Nb 40%, Sb 38%"}, {"frequency_cm-1": 214, "symmetry": "E (⊥ c)", "relative_intensity": 0, "raman_active": true, "kinetic_energy": "Co 78%, Nb 21%"}, {"frequency_cm-1": 239, "symmetry": "A2", "relative_intensity": null, "raman_active": false, "kinetic_energy": "Co 94%"}, {"frequency_cm-1": 240, "symmetry": "A1", "relative_intensity": null, "raman_active": true, "kinetic_energy": "Co 96%"}, {"frequency_cm-1": 248, "symmetry": "E (⊥ c)", "relative_intensity": 28, "raman_active": true, "kinetic_energy": "Nb 62%, Sb 23%"}, {"frequency_cm-1": 249, "symmetry": "B2 (∥ c)", "relative_intensity": 52, "raman_active": true, "kinetic_energy": "Co 70%, Nb 29%"}, {"frequency_cm-1": 259, "symmetry": "E (⊥ c)", "relative_intensity": 100, "raman_active": true, "kinetic_energy": "Co 53%, Nb 27%, Sb 21%", "motion": "stretches Co–Sb"}, {"frequency_cm-1": 270, "symmetry": "E (⊥ c)", "relative_intensity": 28, "raman_active": true, "kinetic_energy": "Co 36%, Nb 33%, Sb 30%", "motion": "stretches Co–Sb"}, {"frequency_cm-1": 271, "symmetry": "B1", "relative_intensity": null, "raman_active": true, "kinetic_energy": "Co 87%", "motion": "stretches Co–Sb"}, {"frequency_cm-1": 280, "symmetry": "B2 (∥ c)", "relative_intensity": 33, "raman_active": true, "kinetic_energy": "Co 88%", "motion": "stretches Co–Sb"}, {"frequency_cm-1": 292, "symmetry": "A2", "relative_intensity": null, "raman_active": false, "kinetic_energy": "Co 99%", "motion": "stretches Co–Sb"}, {"frequency_cm-1": 325, "symmetry": "E (⊥ c)", "relative_intensity": 10, "raman_active": true, "kinetic_energy": "Al 82%"}, {"frequency_cm-1": 333, "symmetry": "E (⊥ c)", "relative_intensity": 15, "raman_active": true, "kinetic_energy": "Al 78%, Nb 18%"}, {"frequency_cm-1": 340, "symmetry": "B2 (∥ c)", "relative_intensity": 5, "raman_active": true, "kinetic_energy": "Al 90%"}, {"frequency_cm-1": 358, "symmetry": "B1", "relative_intensity": null, "raman_active": true, "kinetic_energy": "Al 82%, Nb 15%"}]}, "structure": {"cell": {"a": 5.827, "c": 11.654}, "sites": [["Nb", "8c", 0, 0, 0.2434], ["Co", "8d", 0.2448, 0.25, 0.125], ["Al", "4a", 0, 0, 0], ["Sb", "4b", 0, 0, 0.5]], "relaxed_in": "r²SCAN", "starting_structure": "a calculated one from the Open Quantum Materials Database"}, "ground_state": {"method": "r²SCAN", "program": "dft", "energy_above_hull_meV_per_atom": 40, "magnetic_order": "none"}, "notes_on_the_results": {"notes": ["The Born charges, as means over directions and each element's atoms, are 4.27 for Nb, −5.93 for Co, 1.50 for Al and 1.81 for Sb."]}, "run_times": {"this_property": ["r²SCAN DFPT Γ-point phonons, permittivity and Born charges with their ground state (12 atoms, 147 k-points, further k-points of its own for the field's response): 51 s on 16 vCPUs (AMD EPYC)."]}}